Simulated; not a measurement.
{"formula": "MnIn4", "space_group": "Im-3m", "property": "magnetocrystalline anisotropy and orbital moments", "method": {"name": "r²SCAN with spin–orbit coupling, by second variation with a local stand-in for r²SCAN's exchange–correlation kernel in the spins' response", "program": "dft", "known_error": "We haven't tested its orbital moments against measurements."}, "notes": ["In the calculated order, spins are opposed in all of the Mn–Mn pairs at 5.40 Å and in none at 6.23 Å. The real crystal's pattern can be another.", "Orbital moments are means over a site's atoms, within atomic spheres, in second variation, and positive where parallel to the atom's spin.", "The finest k-mesh has 256 points, with 137 empty bands and a smearing of 0.1 eV.", "The remaining notes are on the crystal's structure and ground state.", "r²SCAN can give a metal moments that are too large, or that the real one lacks, and can choose the wrong order."], "values": {"anisotropy_constant_MJ_per_m3": null, "orbital_moments_μB": {"spins along a": {"Mn": -0.009}}}, "structure": {"cell": {"a": 6.235}, "sites": [["Mn", "2a", 0, 0, 0], ["In", "8c", 0.25, 0.25, 0.25]], "relaxed_in": "r²SCAN", "starting_structure": "a calculated one from the Alexandria database"}, "ground_state": {"method": "r²SCAN", "program": "dft", "energy_above_hull_meV_per_atom": 0, "magnetic_order": "antiferromagnetic"}, "notes_on_the_results": {"notes": ["Spin–orbit coupling is added to the collinear state by second variation. In r²SCAN the spin moments within atomic spheres are Mn ±3.14 μB.", "The crystal and its order are cubic, so to second order in the coupling no direction is favoured. The fourth-order constant that is left isn't calculated. In a metal it is usually some hundredths of a MJ/m³, but can be much more where an atom has a large orbital moment."]}, "run_times": {"this_property": ["r²SCAN single point with force-theorem magnetic anisotropy (10 atoms, 256 k-points, spin-polarised): 87 s on 4 vCPUs (Intel Xeon)."]}}